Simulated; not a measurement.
{"formula": "RaCd2P2", "space_group": "P-3m1", "property": "relaxed structure and formation energy", "method": {"name": "r²SCAN+rVV10", "program": "dft", "known_error": "On compounds with a large volume per atom in our tests, it missed measured formation enthalpies by 0.06 eV per atom and volumes by 1.7% on average."}, "notes": ["A learned potential took the relaxation's first steps, and DFT finished it. No distortion of lower symmetry was looked for, except any that an order of spins or orbitals brings, so the crystal may be unstable against one.", "The values with spin–orbit coupling rest on a further run, with no atom moved. All the others leave it out.", "The hull is built from a list of measured and predicted phases of these elements, in the same method. Most of those were relaxed by a learned potential and then loosely by DFT, which in a few left the potential's cell as it was.", "The formation energy is relative to bcc Ra, hcp Cd and black P (measured enthalpies usually start from red P or else from white P, which lies higher).", "Nearly all the compounds of Ra from which the hull is built are copies of like elements' compounds, so a missing competing phase is likelier than usual.", "Radium has no stable isotope, so this crystal is radioactive."], "caution": "Some of these results are doubtful; see the notes after them.", "values": {"formation_energy_eV_per_atom": -0.681, "energy_above_hull_meV_per_atom": 0, "cohesive_energy_eV_per_atom": 2.97, "band_gap_eV": 0.96, "gap_is_direct": true, "least_direct_gap_eV": 0.96, "density_g_per_cm3": 6.45, "volume_Å3_per_atom": 26.39, "magnetic_order": "none", "formation_energy_with_spin_orbit_eV_per_atom": -0.681, "band_gap_with_spin_orbit_eV": 0.93, "least_direct_gap_with_spin_orbit_eV": 0.93, "dimensions_of_bonding": 3, "is_polar": false, "nearest_neighbours_Å": {"Cd–P": 2.67, "Ra–P": 3.33}, "neighbours": {"Ra": "6 P at 3.33 Å [RaP₆ octahedron, angles 83 to 97°]", "Cd": "4 P (3 at 2.67 and 1 at 2.74 Å) and 3 Cd at 3.23 Å [CdP₄ tetrahedron]", "P": "4 Cd (3 at 2.67 and 1 at 2.74 Å) and 3 Ra at 3.33 Å"}, "shortest_distances_of_other_pairs_Å": {"Ra–Cd": 3.86}, "lowest_mixture_of_other_formulas": [{"formula": "Ra2Cd2P3", "space_group": "C2/m", "share_of_atoms": 0.688, "formation_energy_eV_per_atom": -0.811, "structure_is_by_analogy": true}, {"formula": "Cd3P2", "space_group": "P4_2/nmc", "share_of_atoms": 0.263, "formation_energy_eV_per_atom": -0.123, "structure_is_from": "the Materials Project"}, {"formula": "RaCd13", "space_group": "Fm-3c", "share_of_atoms": 0.049, "formation_energy_eV_per_atom": -0.172, "structure_is_by_analogy": true}], "energy_above_that_mixture_meV_per_atom": -83}, "structure": {"cell": {"a": 4.429, "c": 7.765}, "sites": [["Ra", "1a", 0, 0, 0], ["Cd", "2d", "1/3", "2/3", 0.3726], ["P", "2d", "1/3", "2/3", 0.7261]], "relaxed_in": "r²SCAN+rVV10", "before_relaxation": {"source": "a guess, made by putting other elements into another crystal's structure, with its cell estimated from like compounds, by learned potentials and a fit to DFT's volumes", "space_group": "P-3m1", "cell": {"a": 4.402, "c": 8.058}, "sites": [["Ra", "1a", 0, 0, 0], ["Cd", "2d", "1/3", "2/3", 0.3747], ["P", "2d", "1/3", "2/3", 0.7145]]}}, "notes_on_the_results": {"notes": ["Through its 6 P, Ra shares edges with 6 Ra and 6 Cd, and corners with 12 Cd. Through its 4 P, Cd shares edges with 3 Ra and 3 Cd, and corners with 6 Ra and 6 Cd (Cd–P–Cd 112°).", "Another structure of this formula, one built by analogy with a form of BaZn₂P₂, in space group I4/mmm, lies 27 meV per atom above the crystal.", "The relaxed crystal is itself among the listed phases, one built by analogy with a form of BaCd₂P₂.", "No moments survive from a start with parallel spins.", "The band gap is direct, at Γ.", "At its size, the gap in r²SCAN+rVV10 is typically 20 to 40% too narrow, by our tests, and can be under half the real one."]}, "run_times": {"relaxation_and_ground_state": ["The learned potential PET-MAD, first guess at the structure, which DFT may not use (5 atoms): 10 s on 4 vCPUs (Intel Xeon).", "r²SCAN+rVV10 single point, 4 runs (5 atoms): from 12 s (375 k-points) to 21 s (75 k-points, spin-polarised) on 4 vCPUs, summing to 62 s.", "r²SCAN+rVV10 relaxation (5 atoms, 196 k-points, 6 steps): 61 s on 4 vCPUs (Intel Xeon).", "r²SCAN+rVV10 single point with band energies, 2 runs (5 atoms, 196 k-points): 16 s (bands at 3 k-points) and 22 s (bands at 131 k-points) on 4 vCPUs (Intel Xeon).", "r²SCAN+rVV10+SOC single point with band energies (5 atoms, 144 k-points, bands at 7 k-points): 65 s on 4 vCPUs (Intel Xeon).", "Together these used 16 vCPU-minutes."]}}